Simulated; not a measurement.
{"formula": "Ag3VO4", "space_group": "C2/c", "property": "the gap's shift by zero-point motion and by warming, and its slope", "method": {"name": "the gap with temperature, starting from the crystal as relaxed in r²SCAN", "program": "VASP 6.6.1; our DFT code; the learned potential PET-OMAD", "settings": {"functional": "r2SCAN"}, "run_in": "r²SCAN", "in_general": "Second-order perturbation theory (Allen, Heine and Cardona, non-adiabatic) shifts the ground state's band edges by PBEsol's or r²SCAN's harmonic phonons, corrected for long polar waves. Thermal expansion comes from a learned potential, which relaxes the crystal itself, and its effect from the ground state's method. Anharmonicity, spin–orbit coupling and excitons are omitted. PBE's zero-point shifts mostly lie within 25% of measured ones (Miglio and others, 2020), and slopes are usually too gentle. A run that names no functional takes r²SCAN where the tool allows that for the crystal, and otherwise PBEsol. In our tests on 15 crystals, r²SCAN's zero-point shifts were 40% over measured ones at the median. PBEsol's shifts are ABINIT's or Quantum ESPRESSO 7.5's, with our own pseudopotentials. r²SCAN's are VASP's, from displaced supercells. Our scripts join the sums and work out α, the expansion, supercells' force constants and, outside ABINIT, the longest waves."}, "caution": "Some of these results are doubtful; see the notes after them.", "structure": {"cell": {"a": 10.083, "b": 4.986, "c": 10.202, "beta": 115.64}, "sites": [["Ag", "4a", 0, 0, 0], ["Ag", "8f", 0.2378, 0.4528, 0.0945], ["V", "4e", 0, 0.5358, 0.25], ["O", "8f", 0.0931, 0.3329, 0.3979], ["O", "8f", 0.1207, 0.2653, 0.7127]], "relaxed_in": "r²SCAN", "starting_structure": "a measured one from the Crystallography Open Database"}, "values": {"zero-point_shift_of_the_gap_with_r²SCAN's_phonons_in_meV": null, "shift_of_the_gap_at_300_K_from_the_static_crystal's_with_r²SCAN's_phonons_in_meV": null, "change_of_the_gap_with_temperature_near_300_K_with_r²SCAN's_phonons_in_meV/K": null, "change_of_the_gap_with_temperature_near_300_K_at_a_fixed_lattice_with_r²SCAN's_phonons_in_meV/K": null, "zero-point_shift_of_the_gap_at_a_fixed_lattice_with_r²SCAN's_phonons_in_meV": null, "shift_of_the_gap_at_300_K_at_a_fixed_lattice_with_r²SCAN's_phonons_in_meV": null, "band_gap_at_300_K_with_r²SCAN's_phonons_in_eV": null, "Fröhlich_coupling_α_of_the_more_strongly_coupled_carrier_with_r²SCAN's_phonons": null}, "notes_on_the_results": {"notes": ["The gap with temperature, by the non-adiabatic theory of Allen, Heine and Cardona in VASP, with r²SCAN's electrons and harmonic phonons in the ground state's own cell: not settled. In r²SCAN a phonon branch is imaginary or nearly so between the wave vectors that were calculated. Either the crystal is close to a distortion or the interpolation fails, and harmonic averages can't be trusted. What was calculated follows, but may be far off, and counts as no value. Between the ground state's band edges this calculation has a gap of 1.14 eV.", "At a fixed lattice, zero-point motion moves the valence edge (at a point near k = (0, 0.59, 0)) by +99 meV and the conduction edge (at a point near k = (0, 0.13, 0)) by −112, and so the gap by −211. At 300 K these are +103, −217 and −320 meV.", "For comparison, the long-range field of polar phonons alone would bind a hole by 71 meV (α = 2.1, with ⟨√m⟩² = 1.4 electron masses), and an electron by 75 meV (α = 2.2, with ⟨√m⟩² = 1.6 electron masses). That is Fröhlich's αħω, with ε∞ = 5.7, ε₀ = 10.2 and a mean polar phonon of 34 meV. The Born charges and ε∞ are by perturbation theory in our DFT code, with r²SCAN.", "The phonons' mean energy is 35 meV. The atoms' root mean square displacements along one axis at 0 and 300 K are, in pm: O 6.6 and 14.6; V 4.4 and 12.0; Ag 4.8 and 14.6.", "The thermal expansion is left out, since in the learned potential PET-OMAD, which relaxes the structure in place of DFT, some modes change so steeply with strain that the approximation fails by 300 K, as it does near a soft mode or in a very anharmonic crystal. Taken at face value it gives a mean linear coefficient of 30.3 × 10⁻⁶/K.", "Without the expansion there are no totals. At a fixed lattice, the gap changes by −0.546 meV/K near 300 K. None of these shifts is settled.", "The phonons were calculated in one supercell, of 64 atoms and with one wave vector for its electrons, and interpolated to a mesh of 16×16×8, with a correction for longer polar waves. Halving that mesh moves the shifts at 0 and 300 K by 12 and 9 meV, and the slope by 0.01 meV/K. The sum's broadening, of 20 meV, makes the polar phonons' part of the slope a tenth or two too steep. The valence edge's shift was taken 0.10 Å⁻¹ from it, at the nearest point that the sums' meshes hold, which makes it less sure. The conduction edge's shift was taken 0.09 Å⁻¹ from it, at the nearest point that the sums' meshes hold, which makes it less sure. Some phonons come out imaginary or next to zero from the interpolation, and the imaginary ones are left out.", "A second run, in a wider supercell, could outlast the 20 hours that a run is given here."]}, "run_times": {"this_calculation": ["Our DFT code, r²SCAN single point (16 atoms, 120 k-points): 19 s on 4 vCPUs (Intel Xeon).", "Our DFT code, r²SCAN DFPT permittivity and Born charges with their ground state (16 atoms, 120 k-points, further k-points of its own for the field's response): 88 s on 16 vCPUs (Intel Xeon).", "The learned potential PET-OMAD, relaxation, and quasi-harmonic phonons in supercells (16-atom unit cell): 1.8 min on 16 vCPUs (AMD EPYC).", "Our DFT code, r²SCAN single point with band energies (16 atoms, 50 k-points, bands at 1 k-point): 6 s on 4 vCPUs (AMD EPYC)."]}}